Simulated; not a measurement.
{"formula": "HfZrO4", "space_group": "Cmmm", "property": "a calculation that gave no result", "of": {"calculation": "a search for hops in a learned potential", "settings": {"ion": "O", "by": "interstitial"}}, "method": {"name": "a search for hops in a learned potential, for the crystal as relaxed in r²SCAN", "program": "UPET 0.3.1, and the DFT code"}, "notes": ["The remaining notes are on the crystal's structure and ground state.", "The gap in r²SCAN is typically 20 to 30% too narrow, by our tests."], "caution": "The crystal's structure or ground state is in some doubt; see the notes after the results.", "structure": {"cell": {"a": 6.856, "b": 6.871, "c": 3.239}, "sites": [["Hf", "2a", 0, 0, 0], ["Zr", "2c", 0.5, 0, 0.5], ["O", "4g", 0.3043, 0, 0], ["O", "4j", 0, 0.1935, 0.5]], "relaxed_in": "r²SCAN", "starting_structure": "a calculated one from the Materials Project"}, "ground_state": {"method": "r²SCAN", "program": "dft", "energy_above_hull_meV_per_atom": 52, "magnetic_order": "none"}, "notes_on_the_results": {"notes": ["No barrier is given for interstitial O, since the search in the learned potential failed to reach the saddle of a hop that may decide the barrier, and a second search, in PET-OMat, gave no sound path either. So DFT had no sound path to calculate. The search ran in the learned potential PET-MAD, in a supercell of 48 atoms that repeats every 9.4 Å, with the crystal's lattice held. The interstitial and its saddles were then relaxed again in a cell of 288 atoms (16.2 Å), whose energies are given. The potential has no notion of charge. The interstitial can rest in several forms. Form A is at (0.30, 0.11, 0.00), with 1 O at 1.49 Å. Form B, which is 0.09 eV higher, is at (0.39, 0.30, 0.50), with 2 Hf at 2.24 to 2.27 Å and 1 O at 1.49 Å. Energies are counted from the interstitial's lowest form. The interstitial's lowest hops are one from form A to form B, of 3.56 Å, with its saddle at 0.93 eV; one from form A to form B, of 2.67 Å, at 1.00 eV; another from form A to form B, of 2.67 Å, at 1.22 eV in the smaller cell. A saddle that is given only for the smaller cell couldn't be followed into the larger. Of 38 candidate hops, 3 were followed to a saddle. As the potential relaxes them, without DFT, the hops that it followed to a saddle cross the crystal along c at 0.93 eV, which is at best an upper limit. That figure doesn't count as a value. Halfway along, and roughly relaxed by the potential in the smaller cell, one hop whose saddle wasn't reached lies at 0.86 eV. The search broke down there, so that is no result. Every barrier, place, length and energy here, but the perfect crystal's, comes from structures that the learned potential relaxed and DFT didn't. Fixed settings of the search for hops, unless a run says otherwise: BFGS relaxes the defect's forms to 0.015 eV/Å or for 150 steps, whichever comes first. A band starts with 5 to 9 images between its ends, and has springs of 1 eV/Å² and the improved tangent. FIRE moves it to 0.3 eV/Å or for 25 steps, and then, with its top image climbing and looser limits for the others, to 0.04 eV/Å or for 80 steps. A band that passes a resting place is split there. A top image that hasn't settled is then moved on its own, by BFGS. A hop is given up if its ends relax to other places, if over 0.12 eV/Å is left on its top image, or if an atom jumps over 2.2 Å between images. In a larger cell BFGS relaxes each form and saddle to 0.01 eV/Å or for 110 steps, with a saddle kept from moving along its band. Any band still running 120 minutes into the search is stopped, and so is any relaxation at 180 minutes. Within one search, any second potential only recalculates the energies, with no atom moved, and its figures aren't given here.", "The remaining notes are on the crystal's structure and ground state.", "Another structure of this formula, one from the Materials Project in space group I4_1md, lies 15 meV per atom below the crystal."]}, "run_times": {"this_calculation": ["The learned potential PET-MAD, relaxations and nudged elastic bands for an interstitial's hops (49 atoms, at least 3 paths, minima and saddles relaxed again with 289 atoms): 20 min on 16 vCPUs (Intel Xeon).", "The learned potential PET-OMat, relaxations and nudged elastic bands for an interstitial's hops (49 atoms, at least 15 paths, minima and saddles relaxed again with 289 atoms): 25 min on 16 vCPUs (AMD EPYC).", "Together these used 12 vCPU-hours."]}}